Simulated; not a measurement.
{"formula": "Cd2FeNpO6", "space_group": "P-1", "property": "Mössbauer parameters", "of": {"nucleus": "237Np"}, "method": {"name": "r²SCAN", "program": "dft", "known_error": "In our tests its isomer shifts missed 6 measured ones by 6 mm/s on average, of a range of 92."}, "notes": ["The parameters are for atoms at rest. They are calculated with harder PAW data than usual. Velocities are for the γ ray of 59.54 keV. They are calculated without the U, on the structure and in the magnetic order that r²SCAN+U gave. The coupling is eQVzz, for the ground level's tabulated quadrupole moment Q of +3886 mb (Stone, IAEA, INDC(NDS)-0833, 2021).", "The isomer shift is against NpAl₂, from the density at the nucleus by a straight line that is fitted to the measured shifts of 6 sites. So few sites, of which only one is in a metal, make the known error itself unsure. The one of Np(VI) was missed by 16 mm/s when it was left out of the fit. We haven't compared this nucleus's calculated couplings with measured ones.", "Spin–orbit coupling is left out, which can move the gradients at and beside Np. In our tests it moved some heavy elements' by next to nothing, and Bi's in Bi₂Se₃ by over half.", "The gradients are those of the magnetic state, whose order, uneven filling of the orbitals or slight distortion can give a site a gradient or an asymmetry that the structure's symmetry forbids.", "The remaining notes are on the crystal's structure and ground state.", "The ground state's moments on neptunium are the spins alone, without the orbital moments that spin–orbit coupling brings. The real moments on neptunium, and their order, may be quite different, or they may vanish.", "In our tests on oxides, the gap in r²SCAN with a U missed measured ones by 0.5 eV on average, and was about as often too wide as too narrow.", "r²SCAN+U can choose the wrong magnetic order, or give one to a crystal that really has none."], "caution": "Some of these results are doubtful; see the notes after them.", "structure": {"cell": {"a": 5.522, "b": 5.574, "c": 5.765, "alpha": 90.91, "beta": 118.42, "gamma": 119.05}, "sites": [["Cd", "2i", 0.4599, 0.7339, 0.1825], ["Fe", "1a", 0, 0, 0], ["Np", "1g", 0, 0.5, 0.5], ["O", "2i", 0.1026, 0.7352, 0.25], ["O", "2i", 0.1212, 0.8608, 0.7678], ["O", "2i", 0.4885, 0.6301, 0.7573]], "relaxed_in": "r²SCAN+U (U = 2.5 eV on Fe and 1 eV on Np)", "starting_structure": "a calculated one from the Alexandria database"}, "values": {"sites": {"Np": {"isomer_shift_mm_per_s": -57, "quadrupole_coupling_mm_per_s": null}}}, "ground_state": {"method": "r²SCAN+U", "program": "dft", "energy_above_hull_meV_per_atom": 97, "magnetic_order": "ferromagnetic"}, "notes_on_the_results": {"notes": ["At Np the calculation gives a quadrupole coupling eQVzz of −35.85 mm/s, from Vzz = −18.3 at 59° to its shortest bond (to O) and η = 0.16, with Vzz in 10²¹ V/m².", "No quadrupole coupling is given as a value, since the f shell may be partly filled, and this calculation can't be relied on for which of its orbitals are filled.", "No hyperfine field is given, since at Np it usually comes mostly from the 5f electrons' orbital moment, which needs spin–orbit coupling.", "By the DFT code in r²SCAN the crystal is a metal, with moments of up to 3.46 μB, so these values are of another state than the DFT code's in r²SCAN+U.", "The remaining notes are on the crystal's structure and ground state.", "The electrons with a U may settle in several states, and this is the lowest that a search found in this cell. An order of f orbitals can distort a crystal far more here than it really does."]}, "run_times": {"this_property": ["r²SCAN single point (10 atoms, 4×4×4 k-mesh, spin-polarised): 59 s on 4 vCPUs (Intel Xeon).", "r²SCAN single point (10 atoms, 9×9×9 k-mesh, spin-polarised): 2.4 min on 16 vCPUs (Intel Xeon).", "r²SCAN single point with electric field gradients (10 atoms, 3,150 k-points, spin-polarised, 800 eV cutoff): 13 min on 32 vCPUs (Intel Xeon).", "r²SCAN single point with electric field gradients (10 atoms, 1,584 k-points, spin-polarised, 800 eV cutoff): 12 min on 16 vCPUs (Intel Xeon).", "Together these used 11 vCPU-hours."]}}